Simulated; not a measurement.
{"formula": "Hf2N2Se", "space_group": "P6_3/mmc", "property": "point defect", "of": {"defect": "Tb on Hf's site"}, "method": {"name": "r²SCAN supercell at one k-point, searched from several starting structures in PBEsol, relaxed in VASP, given its energies by single points in our DFT code, corrected for its size, and set against HSE06's band edges, with the 4f electrons of Tb held in the core, as many as Tb³⁺ has", "program": "VASP 6.6.1 for the supercells' structures, with our DFT code for their energies, our DFT code for the band edges and the permittivity, and pydefect 0.10.1 for the correction", "known_error": "This sort of defect wasn't checked systematically, but donors' levels deeper than 0.1 eV were 0.4 eV from measured ones on average, and anion vacancies' 0.6 eV; any level at which the 4f shell of Tb gains or loses an electron is missing, and so is any charge that needs one; formation energies were 0.5 eV off for Schottky and Frenkel pairs, nearly all in halides, and a like calculation of neutral oxygen vacancies was 0.8 eV off. All those tests but the oxygen vacancies' had VASP's energies for the supercells, and not our DFT code's. The cells weren't relaxed again in our DFT code, which would usually change the energies only slightly."}, "notes": ["Charges from +1 to −1 were calculated, in a supercell of 70 atoms whose images lie 9.6 Å apart. There, at one mean-value k-point, away from Γ, VASP relaxed nine defect structures with PBEsol, and then, with r²SCAN, the best at each charge that the defect held. A relaxation stops, often at its first step in the second functional, once it is predicted to gain under 4 meV more in the first or 8 meV in the second, and that gain is counted. One that runs out of steps may have up to 50 meV left. The size correction (after Kumagai and Oba) uses a static permittivity of 18 to 28 by axis.", "The 4f electrons of Tb are held in the core, so any band edge, level or trapping that they would bring is left out.", "Only the nearest neighbours are listed, so longer bonds may be left out."], "caution": "Some of these results are doubtful; see the notes after them.", "structure": {"cell": {"a": 3.616, "c": 13.185}, "sites": [["Hf", "4f", "1/3", "2/3", 0.0981], ["N", "4f", "1/3", "2/3", 0.5659], ["Se", "2b", 0, 0, 0.25]], "relaxed_in": "r²SCAN", "starting_structure": "a calculated one from the Open Quantum Materials Database"}, "values": {"host_band_gap_eV": 1.47, "stable_charges": [0, -1], "transition_levels": [{"charges": "0/-1", "above_valence_band_eV": 0.01, "below_conduction_band_eV": 1.46, "kind": "shallow acceptor"}], "formation_energy_with_fermi_level_at_valence_band_top_eV": {"0": 1.39, "-1": 1.41}, "formation_energy_with_fermi_level_in_mid_gap_eV": 0.67, "growth_for_these_energies": {"favours_the_defect": "most", "chemical_potentials_from_elements_at_0_K_eV": {"Tb": -3.44, "Hf": -3.02}, "in_equilibrium_with": ["N₂ gas at 1000 K and 1 bar", "solid Tb₂Se₃ (structure by analogy)", "solid TbHf₄N₆ from Alexandria"]}}, "ground_state": {"method": "r²SCAN", "program": "our DFT code", "energy_above_hull_meV_per_atom": 0, "magnetic_order": "none"}, "notes_on_the_results": {"notes": ["Aligned by the mean electrostatic potential, HSE06's valence-band top lies 0.32 eV below r²SCAN's, and its conduction-band bottom 0.20 eV above r²SCAN's, whose gap is 0.95 eV with the supercell's settings. These values leave out spin–orbit coupling, which narrows the ground state's gap by 0.04 eV. Unless it is said below, a deep level stays put while those edges move, so its depth changes by that edge's shift.", "The formation energies and levels are from single points in our DFT code with r²SCAN, at the same k-point, on the structures that VASP relaxed: the perfect cell's and the defect's at charges of +1 and −1. The elements' energies are our DFT code's too, as the chemical potentials are. The structures, the spins, the orbitals that decide which states count and the band masses are VASP's. So are r²SCAN's own gap and band edges above. Our DFT code holds the 4f electrons of Tb in the core too, with an f projector that was set by agreement with VASP.", "The level (0/−1) is shallow: no deeper state of its hole was found by a search that began in PBEsol, and a hydrogen-like model with a calculated band mass of 0.44 free-electron masses binds it by roughly 0.014 eV.", "At a charge of −1, it has 4 N at 2.30 to 2.34 Å and 3 Se at 2.89 Å, where Hf had 4 N at 2.13 to 2.16 Å and 3 Se at 2.89 Å.", "With the Fermi level at the valence-band top, the formation energy is 3.51 eV at a charge of +1. By these runs that charge is never stable, and in a larger cell the defect may not keep it.", "N₂ is taken as no richer than at 1000 K and 1 bar, and all else is at 0 K. With the Fermi level less than 0.06 eV below the conduction-band bottom its energy is below zero, so it would form until it had pushed the Fermi level back.", "The remaining notes are on the crystal's structure and ground state.", "An estimate puts this formula's other structure higher. It rests on a stored DFT result in VASP's r²SCAN+rVV10, shifted by a fit to the scale of our DFT code's r²SCAN. Only the shift depends on a structure that a learned potential relaxed.", "At its size, the gap in r²SCAN is typically 20 to 40% too narrow, by our tests, and can be under half the real one."]}, "run_times": {"this_property": ["Our DFT code, r²SCAN single point (10 atoms, 98 k-points): 5 s on 4 vCPUs (AMD EPYC).", "Our DFT code, HSE06 single point with band energies (10 atoms, 128 k-points, bands at 1 k-point): 47 s on 16 vCPUs (AMD EPYC).", "Our DFT code, r²SCAN single point with band energies (10 atoms, 192 k-points, bands at 4 k-points): 5 s on 4 vCPUs (AMD EPYC).", "Our DFT code, r²SCAN DFPT Γ-point phonons, permittivity and Born charges with their ground state (10 atoms, 128 k-points, further k-points of its own for the field's response): 25 s on 16 vCPUs (AMD EPYC).", "pydefect, finite-size charge corrections, 9 runs: 2 to 4 s each on 4 vCPUs, summing to 21 s.", "Our DFT code, r²SCAN single point, 2 runs (70 atoms, 1 k-point, charged cell): 16 to 17 s each on 16 vCPUs (Intel Xeon).", "Our DFT code, r²SCAN single point (70 atoms, 1 k-point): 63 s on 4 vCPUs (Intel Xeon).", "Its runs, timed or not, include those on the perfect crystal, and any on an element, but not those behind its hull of competing phases."]}}